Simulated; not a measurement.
{"formula": "Nb3Br8", "space_group": "R-3m", "property": "relaxed structure and ground state", "method": {"name": "rVV10", "program": "VASP 6.6.1", "in_general": "The crystal is relaxed with density functional theory in VASP, a plane-wave PAW code, using rVV10, a nonlocal van der Waals functional, with spin. DFT starts from a learned potential's guess (PET-MAD or PET-OMat) where that lies near the starting structure, and from the starting structure too where the guess goes far. A few collinear magnetic orders are tried wherever a moment survives, and the relaxation keeps the starting symmetry unless such an order lowers it. All this is at 0 K, for perfectly ordered crystals, without zero-point energy, spin–orbit coupling or a Hubbard U. VASP gives the energies, forces and stresses, and our own optimiser moves the atoms and the cell, with the stress corrected for the finite cutoff."}, "structure": {"cell": {"a": 7.177, "c": 38.984}, "sites": [["Nb", "18h", 0.1346, 0.8654, 0.4157], ["Br", "6c", 0, 0, 0.214], ["Br", "6c", 0, 0, 0.364], ["Br", "18h", 0.1633, 0.8367, 0.9552], ["Br", "18h", 0.1671, 0.8329, 0.5388]], "relaxed_in": "rVV10", "starting_structure": "a measured one from the Crystallography Open Database", "before_relaxation": {"space_group": "R-3m", "cell": {"a": 7.08, "c": 38.975}, "sites": [["Nb", "18h", 0.1357, 0.8643, 0.4159], ["Br", "6c", 0, 0, 0.2152], ["Br", "6c", 0, 0, 0.3648], ["Br", "18h", 0.163, 0.837, 0.9545], ["Br", "18h", 0.1663, 0.8337, 0.5398]]}}, "values": {"volume_Å3_per_atom": 26.35, "density_g_per_cm3": 5.26, "formation_energy_eV_per_atom": -0.927, "band_gap_eV": 0.0, "magnetic_order": "none"}, "measured": ["Measured at an unlisted temperature: a = 7.080 Å and c = 38.975 Å (Journal of the Less-Common Metals 11, 31, 1966; COD 1539108). The relaxed volume is 2.8% larger. In the measured cell, the relaxed fractional coordinates put every atom within 0.05 Å of its measured place."], "notes_on_the_results": {"notes": ["Relaxed Nb₃Br₈: space group R-3m, 22 atoms in the primitive cell, 26.35 Å³ per atom, 5.26 g/cm³", "Neighbours: Nb has 6 Br at 2.61 to 2.86 Å and 2 Nb at 2.90 Å [NbBr₆ octahedron, angles 80 to 112°]. Br1 has 3 Nb at 2.86 Å. Br2 has 3 Nb at 2.62 Å. Br3 has 2 Nb at 2.74 Å (103° apart). Br4 has 2 Nb at 2.61 Å (68° apart).", "The strongest bonds, judged by their lengths, form layers, and the shortest contact between those is Br–Br at 3.62 Å.", "Formation energy: −0.927 eV per atom, from bcc Nb (space group Im-3m) and solid Br₂ (space group Cmce).", "Magnetism: no moments. No lower state came from starting with parallel or opposed spins. The first, coarse run had moments, which died in the relaxation.", "Band gap (rVV10): none, or under 0.05 eV. Its Fermi level lies about 0.2 eV above a gap of about 0.7 eV, with 2 electrons between them for every 22 atoms, and about 0.2 eV below a gap of about 0.5 eV, with 2 holes between them for every 22 atoms. The density of states at the Fermi level, averaged over about 0.1 eV, is 0.11 per eV per atom."]}, "run_times": {"this_calculation": ["VASP, rVV10 single point, 6 runs (light settings): from 1.8 min (22 atoms, 32 k-points, spin-polarised) to 45 min (44 atoms, 16 k-points, spin-polarised) on 32 vCPUs, summing to 76 min.", "The learned potential PET-OMat, finite-difference Hessian to precondition DFT's relaxation, 3 runs (22 atoms): 7 to 9 s each on 4 vCPUs (AMD EPYC), summing to 24 s.", "VASP, rVV10 relaxation, 3 runs (22 atoms): from 7.7 min (100 k-points, 3 steps) to 28 min (32 k-points, spin-polarised, 8 steps) on 32 vCPUs, summing to 53 min.", "VASP, rVV10 single point with band energies (22 atoms, 49 k-points, bands at 47 k-points): 5.5 min on 32 vCPUs (AMD EPYC).", "Together these used 72 vCPU-hours."]}}